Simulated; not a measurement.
{"formula": "Na3LuSi2O7", "space_group": "P6_3/m", "property": "orbital make-up of the electronic states", "method": {"name": "r²SCAN, with Löwdin's projections of the states", "program": "our DFT code", "known_error": "In our tests on 61 crystals, our DFT code and VASP agreed within 0.05 eV on a centre and 1 point on a share nine times in ten, but another choice of orbitals often changes a share by 10 to 60% of itself, and typically moves a centre by 0.1 eV, or by 0.3 for an early metal's d and 0.7 for a metal's p."}, "notes": ["Our DFT code projects the states on free atoms' orbitals, made orthogonal by Löwdin's method, and our own script averages over energy, so counts and shares are approximate.", "A shell's centre is the mean energy of the middle 80% of its filled states, over all its element's atoms, and its marks are the means around their 10% and 90% points. Its count includes its share of the bonds, so a formally empty shell has one too.", "What a shell has below the lowest energy that is counted, as in the 2s bands of N, O and F, is left out, so its count can be short.", "Energies are from the valence-band top, and states are counted down to −12 eV. A shell may have gaps between its marks, so its centre is a mean and needn't be a level. Weight in a distant band can pull a mark far out, and the centre too.", "The shares of the highest filled and the lowest empty state are means over any states that are degenerate with them. Those within 0.3 eV can differ, since a flatter band nearby can outweigh that state.", "The d shell of Lu is wide enough to take in part of the neighbours' states, so its weight in the filled states can be too high.", "r²SCAN puts Lu's filled 4f levels too high, so their centre is too shallow, and their share of the highest filled states can be too high.", "These states are calculated without spin–orbit coupling, which would split Lu 4f.", "The remaining notes are on the crystal's structure and ground state.", "The gap in r²SCAN is typically 20 to 30% too narrow, by our tests."], "caution": "Some of these results are doubtful; see the notes after them.", "values": {"filled_shells": {"Lu 5d": {"electrons_per_atom": 1.2, "centre_eV": -2.65, "lower_mark_eV": -4.6, "upper_mark_eV": -0.9}, "Lu 4f": {"electrons_per_atom": 14.0, "centre_eV": -1.17, "lower_mark_eV": -1.7, "upper_mark_eV": -0.6}, "Si 3p": {"electrons_per_atom": 0.9, "centre_eV": -3.65, "lower_mark_eV": -5.3, "upper_mark_eV": -1.7}, "O 2p": {"electrons_per_atom": 5.2, "centre_eV": -2.08, "lower_mark_eV": -4.7, "upper_mark_eV": -0.3}}, "shares_within_0.3_eV_of_the_valence_band_top_percent": {"O 2p": 86, "Lu 4f": 11, "Lu 5d": 1, "the rest": 2}, "shares_within_0.3_eV_of_the_conduction_band_bottom_percent": {"Lu 5d": 4, "O 2p": 3, "the rest": 93}, "shares_of_the_highest_filled_state_percent": {"O 2p": 87, "Lu 4f": 11, "the rest": 1}, "shares_of_the_lowest_empty_state_percent": {"Lu 5d": 3, "O 2p": 1, "the rest": 96}}, "structure": {"cell": {"a": 9.35, "c": 13.639}, "sites": [["Na", "2b", 0, 0, 0], ["Na", "2c", "1/3", "2/3", 0.25], ["Na", "2d", "2/3", "1/3", 0.25], ["Na", "12i", 0.0155, 0.3316, 0.0883], ["Lu", "2a", 0, 0, 0.25], ["Lu", "4f", "1/3", "2/3", 0.0188], ["Si", "12i", 0.0185, 0.3465, 0.6403], ["O", "6h", 0.421, 0.3203, 0.25], ["O", "12i", 0.0474, 0.8501, 0.1404], ["O", "12i", 0.1268, 0.6117, 0.1199], ["O", "12i", 0.1715, 0.4417, 0.5642]], "relaxed_in": "r²SCAN", "starting_structure": "a measured one from the Crystallography Open Database"}, "ground_state": {"method": "r²SCAN", "program": "our DFT code", "energy_above_hull_meV_per_atom": 9, "magnetic_order": "none"}, "notes_on_the_results": {"notes": ["The rest of the states lies in shells that aren't named, such as most elements' outer s, or in no orbital, as between the atoms. At the conduction-band bottom it is so large that the named shells are a poor description. Most metals' empty p shells aren't projected on, so their neighbours' counts and shares take in part of that weight."]}, "run_times": {"this_property": ["Our DFT code, r²SCAN single point with density of states (78 atoms, 3×3×3 k-mesh, 196-point k-mesh for the density of states): 2.5 min on 16 vCPUs (Intel Xeon)."]}}